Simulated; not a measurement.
{"formula": "ZnTe", "space_group": "P6_3mc", "property": "point defect", "of": {"defect": "interstitial H"}, "method": {"name": "HSE06 supercell at one k-point, with the atoms held where r²SCAN+rVV10 left them after a search in PBEsol, and corrected for its size", "program": "VASP 6.6.1, with our DFT code for the band gap and the permittivities, and pydefect 0.10.1 for the correction", "known_error": "Hydrogen's levels were 0.09 eV from measured ones on average in eight semiconductors."}, "notes": ["Charges from +1 to −1 were calculated, in a supercell of 112 atoms whose images lie 11.4 Å apart. There, at one mean-value k-point, away from Γ, VASP relaxed twelve defect structures with PBEsol, and then, with r²SCAN+rVV10, the best at each charge that the defect held. A relaxation stops, often at its first step in the second functional, once it is predicted to gain under 4 meV more in the first or 8 meV in the second, and that gain is counted. One that runs out of steps may have up to 50 meV left. The size correction (after Kumagai and Oba) uses a static permittivity of 10.2 to 10.3 by axis.", "Only its likeliest places were calculated, so a lower one may have been missed. Only the nearest neighbours are listed, so longer bonds may be left out.", "The remaining notes are on the crystal's structure and ground state.", "A crystal with this formula and space group has been made, but this one began from another, predicted structure, and needn't have the same arrangement of atoms.", "The gap in r²SCAN+rVV10 is typically 20 to 30% too narrow, by our tests.", "With spin–orbit coupling a gap in r²SCAN+rVV10 is usually too narrow, so it needn't be nearer the real one than the gap without."], "caution": "Some of these results are doubtful; see the notes after them.", "structure": {"cell": {"a": 4.297, "c": 28.127}, "sites": [["Zn", "2a", 0, 0, 0], ["Zn", "2b", "1/3", "2/3", 0.1248], ["Zn", "2b", "1/3", "2/3", 0.3752], ["Zn", "2b", "1/3", "2/3", 0.7499], ["Te", "2a", 0, 0, 0.0936], ["Te", "2b", "1/3", "2/3", 0.2184], ["Te", "2b", "1/3", "2/3", 0.4687], ["Te", "2b", "1/3", "2/3", 0.8438]], "relaxed_in": "r²SCAN+rVV10", "starting_structure": "a guess, made by putting other elements into another crystal's structure, and relaxing or resizing it with learned potentials"}, "values": {"host_band_gap_eV": 2.33, "stable_charges": [1, -1], "transition_levels": [{"charges": "+1/-1", "above_valence_band_eV": 1.09, "below_conduction_band_eV": 1.23}]}, "ground_state": {"method": "r²SCAN+rVV10", "program": "our DFT code", "energy_above_hull_meV_per_atom": 0, "magnetic_order": "none"}, "notes_on_the_results": {"notes": ["VASP then ran HSE06 on four of the defect's structures and on the perfect cell, with the atoms held. Those are the states that were stable in r²SCAN or might become so, and the hybrid hasn't tested any other charge. The valence-band top is the perfect cell's highest level, moved by r²SCAN's step from its k-point to the true top, and the gap of 2.3 eV is HSE06's by our DFT code. These values leave out spin–orbit coupling, which narrows the ground state's gap by 0.27 eV.", "As the Fermi level rises through the gap, the defect's charge goes from +1 to −1. (+1/−1) lies 1.09 eV above the valence-band top and 1.23 eV below the conduction-band bottom. It takes more than one electron at once (negative U), and there the charge 0 lies 0.43 eV higher.", "Counting from the valence-band top, the study from r²SCAN+rVV10's energies, in the same gap, has (+1/−1) at 0.96 eV.", "At a charge of +1, it has 1 Te at 1.69 Å and 1 Zn at 1.99 Å. At a charge of −1, it has 2 Zn at 1.67 to 1.74 Å, and 2 Zn atoms have moved 0.8 to 0.9 Å towards it.", "Another form of this crystal is 1 meV per atom lower, so this one may be unstable to a distortion that this supercell can't hold."]}, "run_times": {"this_property": ["Our DFT code, r²SCAN single point, 2 runs (16 atoms): 14 s (27 k-points) and 42 s (162 k-points) on 4 vCPUs (AMD EPYC).", "Our DFT code, r²SCAN single point with band energies (16 atoms, 27 k-points, bands at 32 k-points): 18 s on 16 vCPUs (AMD EPYC).", "Our DFT code, r²SCAN single point with band energies (16 atoms, 27 k-points, bands at 3 k-points): 12 s on 4 vCPUs (AMD EPYC).", "Our DFT code, HSE06 single point with band energies (16 atoms, 27 k-points, bands at 1 k-point): 2.3 min on 16 vCPUs (Intel Xeon).", "Our DFT code, r²SCAN single point with band energies (16 atoms, 49 k-points, bands at 4 k-points): 15 s on 4 vCPUs (Intel Xeon).", "Our DFT code, r²SCAN DFPT Γ-point phonons, permittivity and Born charges with their ground state (16 atoms, 49 k-points, 200-point k-mesh for the density and further k-points of its own for the field's response): 2.6 min on 16 vCPUs (Intel Xeon).", "pydefect, finite-size charge corrections, 22 runs: 2 to 11 s each on 4 vCPUs (AMD EPYC), summing to 83 s.", "Its runs, timed or not, include those on the perfect crystal, and the semilocal search for the defect's structures."]}}